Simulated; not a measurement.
{"defect": "a dangling bond on Si, backed by two N and one O", "passivant": "Cl", "place": "0.7 Å into the amorphous Si₃N₄ from interface 2, Si₃N₄ under SiO₂", "stack": "SiO₂ on Si₃N₄", "series": ["one dangling bond's passivants (at H93, a dangling bond on Si, backed by two N and one O) in a stack of SiO₂ on Si₃N₄, by the passivant", "Cl on the dangling bonds in a stack of SiO₂ on Si₃N₄"], "model": "The clean cell has 264 atoms and is 11.3 × 11.3 Å in the plane. It repeats 14 Å of amorphous Si₃N₄ and 12 Å of amorphous SiO₂, with no vacuum. The two glasses are one small, fully bonded network, of about 2.8 g/cm³ in the nitride and 2.3 in the oxide. 7% of the nitride's atoms are H, which its band edges and permittivity leave out. The cell is one of 48 networks that were annealed by switching bonds under a model of springs, with 11 H atoms on chosen sorts of site. The learned potential PET-MAD relaxed the lowest, and r²SCAN chose among eight for a low energy, a clean gap and a usual density. The cell was aged until 47 anneals and pushes with PET-MAD proposed nothing that r²SCAN put 0.01 eV lower. r²SCAN then relaxed its atoms and its period. A real interface has many local structures, and this is only one.", "method": "Plane-wave PAW DFT in our DFT code, with waves that fade out about a cutoff of 510 eV and end at 561, the one k-point (¼, ¼, ¼) and 0.01 eV of Gaussian smearing. The meta-GGA r²SCAN and the screened hybrid HSE06 each relaxed all the atoms, at a fixed lattice. The learned potential PET-MAD, which knows no charge, relaxed 12 starts of the bare defect and 40 with the passivant, and proposed their forms. Rough neutral single points, and then the relaxed states' orbitals, suggested which charges could be stable with the Fermi level between about -1.6 and 5.1 eV on HSE06's scale below. No charge past ±4 was tried, nor past ±2 in a cell that differs from the clean one only by an O atom or an added H. r²SCAN relaxed the likeliest forms, and any that were built by rule, with the charge +1, 0, −1 or −2 when bare and 0 with the passivant. In each charge that the passivated one held, it also relaxed any new form among the lowest two that another learned potential found from those forms and 32 or more distortions. For the passivated defect that search had two rounds, whose starts and forms are counted together, repeats included. The second had more and other distortions, and handed up to twice as many forms to r²SCAN. HSE06 relaxed the lowest of them, and further starts. Each charge's lowest state was then solved again with a free spin and a search for lower electronic states. A charge counts only if it stays at the defect, and its periodic images are removed by this study's own solution of Komsa and Pasquarello's model for layered dielectrics. The single points are only of the charges that HSE06 holds. So small a cell can't show a shallow level. A layer's band edges are calculated apart, in the same functional on a k-mesh, and lined up by the potential at its inner atoms. They are the bulk material's, and lack a thin layer's confinement, though a monolayer's are those of the lone sheet. A crystal's have r²SCAN's shift from spin–orbit coupling, which nothing else has, and a glass's lie in the tails of its bands. No energy has vibrations or temperature.", "known_errors": "Against 10 measured activation energies of H₂'s reaction with dangling bonds and of the H's loss, with zero-point terms, HSE06 was 0.35 eV off on average (16% of their size). That missed our marks, but beat predicting no change between like cases. The others' mean misses were: HISS 0.36 eV (17%), r²SCAN 0.39 eV (18%). At the Si and Ge of a channel, its barriers counted from H₂ in the gas were on average 0.33 eV too low (21%), and its energies to free an H atom 0.48 eV too high (18%). Some of the measured barriers count from H₂ dissolved in the oxide, which could move that first error by 0.1 eV (6%) either way. Those are all in Si, SiGe, SiC or SiO₂, and no other material's, passivant's or step's energy was checked. r²SCAN's anharmonic X–H stretches were on average 2.6% from 12 measured ones, some of them on free surfaces. That failed our check, as it did no better between like cases than predicting no change. Against 10 measured levels of dangling bonds at Si and SiC under SiO₂, HSE06 was 0.58 eV off on average (28% of the gap). That failed our check, as it did no better between like cases than predicting no change. On Si its +1/0 levels were on average 0.31 eV too low (28%), and its 0/−1 levels 0.13 eV too high (12%). On SiC those of a C adatom over a second-layer C, which may not be the measured centre, were 2.01 eV too high (62%). Against 46 measured levels of main-group defects in bulk crystals, placed in the middle of such stacks' channels, HSE06 gave a value for 43, and was 0.13 eV off on average (7% of the gap). That missed our marks, but beat predicting no change between like cases. Against 24 measured levels of transition metals placed likewise, HSE06 was 0.18 eV off on average (13% of the gap). That passed our check. Against 9 measured levels in insulators, which are less surely assigned, HSE06 gave a value for 7, and was 0.54 eV off on average (8% of the insulator's calculated gap), mostly too low. That missed our marks, but beat predicting no change between like cases. Against 36 measured valence offsets at insulators, HSE06 was 0.73 eV off on average (36% of their size), mostly too low. That missed our marks, but beat predicting no change between like cases. HSE06's isotropic hyperfine couplings were a median of 22% from 9 measured ones. That missed our marks, but beat predicting no change between like cases. This stack's HSE06 barrier for holes from amorphous Si₃N₄ into amorphous SiO₂, as a mean over its interfaces, is 0.28 eV (11%) under one laboratory's measurement. At the nitride's K centre (a dangling bond on Si with three N behind it), HSE06 had the neutral's spin on that Si, as measured, at 6 of 6 sites, and the measured negative U at 2 of 6 sites (with no value at 1). The mean of its two levels was 1.22 eV too low (27% of the gap). This is no independent check. A 4×4 k-mesh moved r²SCAN's formation energies of seven defects by up to 0.03 eV (about 1%) in a stack on Si that is 12 Å wide, and a Si vacancy's by 0.18 eV (about 5%) in one of 11 Å. The search for forms had one round unless the method says two, and it can miss a lower one, above all in a glass. After one round, a harder search put some charge over 0.1 eV lower in r²SCAN in 18 of 70 random defects, by 0.55 eV on average (19% of those formation energies) and up to 1.3. After two, a third round did so in 8 of 50 others, by 0.47 eV on average (23% of those formation energies) and up to 1.0. A state with fewer than two unpaired electrons had our DFT code's light search for lower electronic states, and its standard one lowered none of 180 such states. In 139 defects, VASP's r²SCAN levels on the same structures differed by 0.02 eV on average (0.8% of the first layer's HSE06 gap). In 73 cases drawn at random, a wider search from another seed found a passivated form over 0.1 eV lower in r²SCAN for 21, by up to 3.44 eV (74% of its binding energy). In 69 cases, VASP's r²SCAN binding energy on the same structures differed by 0.03 eV on average (0.5%).", "notes": ["The stack was built round an H atom at this site, so a larger passivant may have less room than one that was there as the insulator grew.", "In each charge the search preferred forms in which the passivant stays as a cap on that atom. One with other bonds can be lower.", "Bare: In charge +1 it lies 1.9 Å into the amorphous Si₃N₄ from interface 2, Si₃N₄ under SiO₂.", "With the passivant: No other charge was run, as no form had an orbital at the defect that could take one in that range. This cell can't show a shallow level.", "With the passivant: The defect may have further levels in its own layer's wider gap, since a charge whose orbital lies in the bands of amorphous Si₃N₄ can't be kept on it here."], "conventions": "Edges, levels and orbitals count from each functional's own valence edge of amorphous Si₃N₄, where that layer comes nearest to the bare defect. A built-in field makes that edge vary with depth, which moves any energy that changes the charge. A binding energy is what it takes to remove the passivant, and a reaction energy is negative where passivation gives energy off. An energy at an edge or at mid-gap has the Fermi level there in amorphous Si₃N₄, and each defect in its lowest held charge. Atoms keep their numbers in the clean stack, added ones follow those, and z runs across the layers. Each near atom is at its periodic image nearest the defect, so a bond may cross the cell's edge. An IAO charge is an atom's charge in our DFT code's intrinsic atomic orbitals.", "band_edges_eV": {"HSE06": {"amorphous Si₃N₄": {"valence": 0.0, "conduction": 4.44}, "amorphous SiO₂": {"valence": -2.33, "conduction": 5.14}}, "HISS": {"amorphous Si₃N₄": {"valence": 0.0, "conduction": 5.27}, "amorphous SiO₂": {"valence": -2.54, "conduction": 6.0}}, "TASK": {"amorphous Si₃N₄": {"valence": 0.0, "conduction": 4.51}, "amorphous SiO₂": {"valence": -2.29, "conduction": 6.21}}, "r²SCAN": {"amorphous Si₃N₄": {"valence": 0.0, "conduction": 3.55}, "amorphous SiO₂": {"valence": -2.11, "conduction": 4.26}}}, "binding_energy_eV": {"against a free Cl atom": {"with both in charge 0": {"HSE06": 4.07, "HISS": 4.13, "r²SCAN": 4.24}, "at the valence edge": {"HSE06": 2.03, "HISS": 1.73, "r²SCAN": 3.01}, "at mid-gap": {"HSE06": 4.07, "HISS": 4.13, "r²SCAN": 4.18}, "at the conduction edge": {"HSE06": 2.0, "HISS": 1.88, "r²SCAN": 2.4}}}, "reaction_energy_at_mid-gap_eV": {"exchanging atoms with Cl₂ molecules": {"HSE06": -2.76, "HISS": -2.92, "r²SCAN": -2.88}, "from HCl, giving off 1/2 H₂": {"HSE06": -1.78, "HISS": -1.9, "r²SCAN": -1.91}}, "effect on the gap of amorphous Si₃N₄": {"bare, it has a deep level in the gap; with the passivant, it is neutral across the gap": ["HSE06", "HISS", "r²SCAN"]}, "lowest_held_charges_as_the_Fermi_level_rises_through_that_gap": {"bare": {"HSE06": ["+1", "0", "−1"], "HISS": ["+1", "0", "−1"], "TASK": ["+1", "0", "−1"], "r²SCAN": ["+1", "0", "−1"]}, "passivated": {"HSE06": ["0"], "HISS": ["0"], "r²SCAN": ["0"]}}, "charge_transition_levels_eV": {"bare": {"+1/0": {"HSE06": 2.04, "HISS": 2.4, "TASK": 1.44, "r²SCAN": 1.23}, "0/−1": {"HSE06": 2.37, "HISS": 3.03, "TASK": 1.94, "r²SCAN": 1.71}}, "passivated": "No deep level was found."}, "agreement_of_the_functionals": {"spread_of_the_binding_energy_at_mid-gap": "0.11 eV, or 3% of HSE06's binding energy", "all_give_the_reaction_with_the_elements_one_sign": true, "all_give_one_effect_on_the_gap": true}, "bare_at_mid-gap_in_HSE06": [{"charge": "0", "net_spin_moment_mu_B": 1, "atoms": [{"atom": "Si92", "bonds_angstrom": {"O260": 1.639, "N37": 1.697, "N3": 1.844}, "bond_angles_degrees": [88.9, 113.8, 115.3], "iao_charge": 1.2, "iao_charge_in_the_clean_stack": 1.37}], "largest_move_of_a_host_atom_angstrom": {"within 5 Å": 0.05, "beyond": 0.03}, "hirshfeld_spins": {"Si92": 0.62}, "hyperfine_couplings_MHz": [{"atom": "Si92", "isotope": "Si-29", "isotropic": -1103.6, "principal_values": [-1223.1, -1044.6, -1043.2]}, {"atom": "O260", "isotope": "O-17", "isotropic": -47.3, "principal_values": [-75.6, -33.8, -32.6]}, {"atom": "N37", "isotope": "N-14", "isotropic": 32.1, "principal_values": [28.9, 29.4, 37.9]}, {"atom": "N3", "isotope": "N-14", "isotropic": 22.9, "principal_values": [18.7, 18.8, 31.2]}], "localised_orbitals": [{"eV": 0.72, "spin": "up", "filling": 1.0, "share_on_the_near_atoms": 0.92, "largest_shares": {"Si92": 0.53, "N3": 0.11, "O260": 0.09, "N37": 0.08}}, {"eV": 3.75, "spin": "down", "filling": 0.0, "share_on_the_near_atoms": 0.9, "largest_shares": {"Si92": 0.54, "O260": 0.08}}], "included_correction_for_periodic_images_eV": 0.0}], "passivated_in_HSE06": [{"charge": "0", "net_spin_moment_mu_B": 0, "atoms": [{"atom": "Cl265", "bonds_angstrom": {"Si92": 2.023}, "iao_charge": -0.26}, {"atom": "Si92", "bonds_angstrom": {"O260": 1.609, "N37": 1.67, "N3": 1.802, "Cl265": 2.023}, "bond_angles_degrees": [91.9, 102.8, 106.9, 115.1, 116.9, 119.2], "iao_charge": 1.48, "iao_charge_in_the_clean_stack": 1.37}], "new_bonds_angstrom": {"Si92–Cl265": 2.02}, "largest_move_of_a_host_atom_angstrom": {"within 5 Å": 0.28, "beyond": 0.11}, "included_correction_for_periodic_images_eV": 0.0, "near_atoms_angstrom": {"Cl265": [-0.32, -0.41, -0.87], "Si92": [0.32, 0.41, 0.87], "N37": [-0.94, 1.31, 1.48], "N3": [0.04, -0.91, 2.06], "O260": [1.79, 1.08, 0.92], "Si172": [-1.45, -0.18, 2.3], "O258": [1.29, -2.49, 0.52], "O215": [0.09, 2.56, -1.71], "Si97": [1.41, -1.94, 2.07], "O203": [2.07, 0.93, -2.37], "Si101": [3.22, 0.24, 1.12], "Si187": [0.84, 1.8, -2.94], "O224": [-0.2, 0.7, -3.51], "N71": [2.77, -0.86, 2.33], "Si117": [-1.18, 2.14, 2.97], "O241": [1.05, -1.72, -3.7], "Si170": [-0.2, -0.79, -4.15], "H77": [0.55, 0.12, 4.23], "N38": [0.29, 2.08, 3.87]}}], "run_times": ["r²SCAN relaxation in our DFT code, 12 runs (263 to 264 atoms): 37 to 195 s each on 16 vCPUs (AMD EPYC, Intel Xeon, Intel Xeon 6975P-C).", "search of the defect's forms with the learned potential PET-MAD, 3 runs (263 to 264 atoms): 186 to 451 s each on 16 vCPUs (AMD EPYC).", "r²SCAN single point with a search for lower states in our DFT code, 5 runs (263 to 264 atoms): 81 to 224 s each on 16 vCPUs (AMD EPYC, Intel Xeon).", "r²SCAN rough single points on the proposed forms in our DFT code, 2 runs (263 to 264 atoms): 46 to 54 s each on 16 vCPUs (AMD EPYC).", "HSE06 relaxation in our DFT code, 2 runs (263 to 264 atoms): 22 to 40 s each on one H200.", "HSE06 single point with a search for lower states in our DFT code, 3 runs (263 to 264 atoms): 28 to 40 s each on one H200.", "HSE06 relaxation in our DFT code, 4 runs (263 to 264 atoms): 174 to 364 s each on 16 vCPUs (AMD EPYC, Intel Xeon).", "HSE06 single point with a search for lower states in our DFT code (263 atoms): 30 s on one H100.", "HISS single point with a search for lower states in our DFT code, 4 runs (263 to 264 atoms): 47 to 62 s each on one H200.", "TASK single point with a search for lower states in our DFT code, 4 runs (263 to 264 atoms): 85 to 276 s each on 16 vCPUs (AMD EPYC).", "relaxations with a learned potential, and not DFT, 2 runs (264 atoms): 9 to 13 s each on one shared H100.", "HSE06 single point with a search for lower states in our DFT code (264 atoms): 801 s on 32 vCPUs (Intel Xeon).", "HISS single point with a search for lower states in our DFT code (264 atoms): 958 s on 32 vCPUs (Intel Xeon)."]}